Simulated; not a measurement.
{"formula": "SrCdTc2O8", "space_group": "I-4", "property": "magnetic ground state among collinear orders", "method": {"name": "r²SCAN", "program": "dft", "known_error": "On insulators without a U in our tests, it told rightly whether a magnet has a net moment or is an antiferromagnet in 124 of 135, missed measured ordered moments by 0.4 μB on average, and gave an order to 9 of 22 that really have none. Its competing phases and elements may have used any of our builds. Put on one zero, their energies agreed within 0.13 meV per atom in nine of ten, but about one magnetic run in fifty ended in another state."}, "notes": ["The moments are spins alone, and a site's is that within a sphere whose radius is about 0.4 of its atom's shortest bond. That holds only a third to three quarters of a 4d or 5d ion's spin.", "A label such as Tc1 counts that element's sites, in the structure's order."], "caution": "Some of these results are doubtful; see the notes after them.", "structure": {"cell": {"a": 5.274, "c": 11.66}, "sites": [["Sr", "2a", 0, 0, 0], ["Cd", "2c", 0, 0.5, 0.25], ["Tc", "2b", 0, 0, 0.5], ["Tc", "2d", 0, 0.5, 0.75], ["O", "8g", 0.1385, 0.25, 0.4202], ["O", "8g", 0.1609, 0.7403, 0.8269]], "relaxed_in": "r²SCAN", "starting_structure": "a calculated one from the Alexandria database"}, "values": {"magnetic_order": "ferrimagnetic", "kind_of_order_is_decided_in_this_method": true, "net_moment_μB_per_formula_unit": 0.0, "site_moments_μB": {"Tc1": 0.39, "Tc2": -0.38, "O1": 0.05, "O2": -0.05}, "list_of_orders": [{"order": "the ground state's order (spins opposed in all of the Tc1–Tc2 pairs at 3.93 Å, none of the Tc1–Tc1 pairs at 5.27 Å and none of the Tc2–Tc2 pairs at 5.27 Å)", "energy_meV_per_magnetic_atom": -33}, {"order": "spins opposed in 3/4 of the Tc1–Tc2 pairs at 3.93 Å, half of the Tc1–Tc1 pairs at 5.27 Å and half of the Tc2–Tc2 pairs at 5.27 Å", "energy_meV_per_magnetic_atom": -30}, {"order": "spins opposed in half of the Tc1–Tc2 pairs at 3.93 Å, all of the Tc1–Tc1 pairs at 5.27 Å and all of the Tc2–Tc2 pairs at 5.27 Å", "energy_meV_per_magnetic_atom": -26}, {"order": "parallel spins", "energy_meV_per_magnetic_atom": 0}]}, "ground_state": {"method": "r²SCAN", "program": "dft", "energy_above_hull_meV_per_atom": 39}, "notes_on_the_results": {"notes": ["By their coarse meshes of k-points, the list's energies can be several meV off.", "Its opposed Tc moments are equal, as in an antiferromagnet, and it counts as ferrimagnetic only because no symmetry relates their sites. Spins are opposed in all of the Tc1–Tc2 pairs at 3.93 Å and in none of the Tc1–Tc1 pairs at 5.27 Å.", "This is the lowest state found from nine collinear starts. The list's distances and energies, per Tc, are from rougher runs with fewer k-points, on the structure relaxed from parallel spins. With the two compared states relaxed and with the full k-points, this state lies 33 meV per Tc below parallel spins. The list leaves out further states, from −25 up.", "Without a U, the gap in r²SCAN of a compound with moments on an open d shell can be several times too narrow."]}}